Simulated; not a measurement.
{"series": "Loss of tBu from Si(tBu)Z3 as a radical, in the gas", "what_changes": "the ligand Z, which stays", "about": "These values are gathered from the members' own records, and the series may have further members that aren't given here. A pair of members is compared in the methods that have both. The methods disagree on it if two put it in opposite orders, each by more than any stated margin, and it's otherwise too close to tell if one is within that margin. Signs are counted likewise. A percentage is null where the mean size is within the margin. Agreement between methods doesn't show that they're right.", "quantities": [{"quantity": "the reaction's enthalpy at 298 K, in kJ/mol", "methods_and_checks": ["Single points, in Gaussian bases, on PBE0-D3(BJ) structures, with shared vibrational and spin–orbit terms. CCSD(T) is in a triple-zeta basis, with MP2's correction to quadruple zeta. A member may never have been made. The check that follows covers only the members that are marked as within it. On 36 measured main-group bond enthalpies (nearly all to H, halogens or alkyls, and none of them to Ga or In), ωB97M-V is off by a mean of 10 kJ/mol (3.1%), and passes the marks that were set beforehand."], "members": [{"member": "SiH3(tBu) (Z = H)", "note": "It's within the check.", "ωB97M-V": 334.0, "PBE0-D3(BJ)": 308.5, "r²SCAN-D4": 290.9, "ωB97M(2)": 337.9, "CCSD(T)": 331.5}, {"member": "SiMe3(tBu) (Z = Me)", "note": "It's within the check.", "ωB97M-V": 352.4, "PBE0-D3(BJ)": 320.5, "r²SCAN-D4": 303.7, "ωB97M(2)": 353.5, "CCSD(T)": 349.0}, {"member": "Si(tBu)4 (Z = tBu, tert-butyl)", "note": "It's within the check.", "ωB97M-V": 302.2, "PBE0-D3(BJ)": 265.4, "r²SCAN-D4": 245.0, "ωB97M(2)": 299.6}, {"member": "Si(tBu)F3 (Z = F)", "note": "It's within the check.", "ωB97M-V": 389.5, "PBE0-D3(BJ)": 360.2, "r²SCAN-D4": 344.7, "ωB97M(2)": 388.5, "CCSD(T)": 387.1}, {"member": "Si(tBu)Cl3 (Z = Cl)", "note": "It's within the check.", "ωB97M-V": 365.0, "PBE0-D3(BJ)": 335.7, "r²SCAN-D4": 315.9, "ωB97M(2)": 370.2, "CCSD(T)": 364.4}, {"member": "Si(tBu)(NMe2)3 (Z = NMe2, dimethylamido)", "note": "It's within the check.", "ωB97M-V": 342.1, "PBE0-D3(BJ)": 305.9, "r²SCAN-D4": 285.0, "ωB97M(2)": 340.5, "CCSD(T)": 337.3}, {"member": "Si(tBu)(OMe)3 (Z = OMe, methoxo)", "note": "It's within the check.", "ωB97M-V": 372.4, "PBE0-D3(BJ)": 339.7, "r²SCAN-D4": 321.0, "ωB97M(2)": 371.0, "CCSD(T)": 368.7}], "agreement": {"margin": 4.0, "all methods": {"on_each_member's_sign": {"agree": 7, "disagree": 0}, "on_each_pair's_order": {"agree": 19, "disagree": 1, "too_close_to_tell": 1}}, "PBE0-D3(BJ) against ωB97M-V": {"on_each_member's_sign": {"agree": 7, "disagree": 0}, "on_each_pair's_order": {"agree": 19, "disagree": 0, "too_close_to_tell": 2}, "mean_difference": -31.7, "mean_absolute_difference_as_percent_of_the_mean_size": 9.0, "mean_absolute_difference_in_changes_between_members_as_percent_of_their_mean_size": 14.1}, "r²SCAN-D4 against ωB97M-V": {"on_each_member's_sign": {"agree": 7, "disagree": 0}, "on_each_pair's_order": {"agree": 20, "disagree": 1}, "mean_difference": -50.2, "mean_absolute_difference_as_percent_of_the_mean_size": 14.3, "mean_absolute_difference_in_changes_between_members_as_percent_of_their_mean_size": 19.2}, "ωB97M(2) against ωB97M-V": {"on_each_member's_sign": {"agree": 7, "disagree": 0}, "on_each_pair's_order": {"agree": 19, "disagree": 0, "too_close_to_tell": 2}, "mean_difference": 0.514, "mean_absolute_difference_as_percent_of_the_mean_size": 0.7, "mean_absolute_difference_in_changes_between_members_as_percent_of_their_mean_size": 10.2}, "CCSD(T) against ωB97M-V": {"on_each_member's_sign": {"agree": 6, "disagree": 0}, "on_each_pair's_order": {"agree": 15, "disagree": 0}, "mean_difference": -2.9, "mean_absolute_difference_as_percent_of_the_mean_size": 0.8, "mean_absolute_difference_in_changes_between_members_as_percent_of_their_mean_size": 6.8}}}, {"quantity": "the length of the bond that breaks, in Å", "methods_and_checks": ["Relaxed in PBE0-D3(BJ), in the DFT code. On 33 measured gas-phase bond lengths, PBE0-D3(BJ) is off by a mean of 0.009 Å (0.5%), and passes the marks that were set beforehand."], "members": [{"member": "SiH3(tBu) (Z = H)", "PBE0-D3(BJ)": 1.891}, {"member": "SiMe3(tBu) (Z = Me)", "PBE0-D3(BJ)": 1.906}, {"member": "Si(tBu)4 (Z = tBu, tert-butyl)", "PBE0-D3(BJ)": 1.96}, {"member": "Si(tBu)F3 (Z = F)", "PBE0-D3(BJ)": 1.85}, {"member": "Si(tBu)Cl3 (Z = Cl)", "PBE0-D3(BJ)": 1.873}, {"member": "Si(tBu)(NMe2)3 (Z = NMe2, dimethylamido)", "PBE0-D3(BJ)": 1.918}, {"member": "Si(tBu)(OMe)3 (Z = OMe, methoxo)", "PBE0-D3(BJ)": 1.867}]}]}